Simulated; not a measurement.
{"formula": "NiAlIrO6", "space_group": "P-31c", "property": "electric field gradients and quadrupole couplings", "method": {"name": "r²SCAN+U (U = 2.4 eV on Ni)", "program": "our DFT code", "known_error": "These runs use our DFT code's usual PAW data, as the ground state did."}, "notes": ["The gradients are for atoms at rest. Vzz is the tensor's principal value of largest size. A coupling is the size of eQVzz/h, for the isotope's tabulated quadrupole moment Q (Stone, IAEA, INDC(NDS)-0833, 2021).", "Spin–orbit coupling is left out, which can move the gradients at and beside Ir. In our tests it moved some heavy elements' by next to nothing, and Bi's in Bi₂Se₃ by over half.", "The gradients are those of the magnetic state, whose order, uneven filling of the orbitals or slight distortion can give a site a gradient or an asymmetry that the structure's symmetry forbids. Where it makes a site's atoms differ, the largest is given. An NQR line leaves out the hyperfine field of that order, which would split it.", "The gradient at Ir depends on how its open d shell is filled, which spin–orbit coupling, left out here, can change. In our tests on four salts of Fe with nearly degenerate d orbitals, the splittings were mostly 1.6 to 3 times too large.", "The remaining notes are on the crystal's structure and ground state.", "The magnetic orders were compared without spin–orbit coupling, which is strong on Ir, and can change which is lowest.", "r²SCAN+U can choose the wrong magnetic order, or give one to a crystal that really has none."], "caution": "Some of these results are doubtful; see the notes after them.", "structure": {"cell": {"a": 4.904, "c": 8.55}, "sites": [["Ni", "2b", 0, 0, 0], ["Al", "2c", "1/3", "2/3", 0.25], ["Ir", "2d", "2/3", "1/3", 0.25], ["O", "12i", 0.0032, 0.3526, 0.1307]], "relaxed_in": "r²SCAN+U (U = 2.4 eV on Ni)", "starting_structure": "a calculated one from the Alexandria database"}, "values": {"sites": {"Ni": {"Vzz_1e21_V_per_m2": 0.18, "asymmetry": 0.0, "isotope": "61Ni", "quadrupole_coupling_size_MHz": 0.717, "highest_NQR_line_MHz": 0.359}, "Al": {"Vzz_1e21_V_per_m2": 0.19, "asymmetry": 0.0, "isotope": "27Al", "quadrupole_coupling_size_MHz": 0.661, "highest_NQR_line_MHz": 0.198}, "Ir": {"Vzz_1e21_V_per_m2": 15.1, "asymmetry": 0.0, "Vzz_axis": "along c", "isotope": "191Ir", "quadrupole_coupling_size_MHz": 298, "highest_NQR_line_MHz": 149}, "O": {"Vzz_1e21_V_per_m2": 5.57, "asymmetry": 0.34, "isotope": "17O", "quadrupole_coupling_size_MHz": 3.45, "highest_NQR_line_MHz": 1.01}}}, "ground_state": {"method": "r²SCAN+U", "program": "our DFT code", "energy_above_hull_meV_per_atom": 114, "magnetic_order": "ferrimagnetic"}, "notes_on_the_results": {"notes": ["By Löwdin's projections in our DFT code, Ir's d orbitals hold 6.52 electrons, and dxy + dx²−y² − (dxz + dyz)/2 − dz² is +0.03, with z along the axis of Vzz. These counts move charge from anions to cations, so they compare only between sites with like neighbours, and to about 0.03 electron. A positive imbalance makes Vzz more positive, but uneven p orbitals, which aren't counted, often outweigh it.", "The gradient at Ir is less sure than the known error says.", "The gradient at Ni is less sure than the known error says. In our repeats of gradients over 0.3 × 10²¹ V/m² that passed our other checks, our DFT code's and VASP's sizes differed by over a quarter at 17 of 48 sites of Ni, against 4% of the sites of most other elements.", "At Ni, Al and O, a coarser mesh of k-points may change the gradient by up to a quarter, or by 0.04 × 10²¹ V/m² where it is small.", "The remaining notes are on the crystal's structure and ground state.", "The electrons with a U may settle in several states, and this is the lowest that a search found in this cell.", "The crystal comes out as a metal with its U, which suits insulators: a U favours moments, and an order of charges or orbitals that would open a gap can be missed."]}, "run_times": {"this_property": ["Our DFT code, r²SCAN+U single point with electric field gradients (18 atoms, 1,296 k-points, spin-polarised): 37 s on 16 vCPUs (Intel Xeon).", "Our DFT code, r²SCAN+U single point with electric field gradients on a coarser k-mesh as a check (18 atoms, 600 k-points, spin-polarised): 2.4 min on 4 vCPUs (Intel Xeon).", "Our DFT code, r²SCAN+U single point (18 atoms, 600 k-points, spin-polarised): 32 s on 16 vCPUs (AMD EPYC).", "Together these used 28 vCPU-minutes."]}}